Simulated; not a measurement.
{"series": "Ions by the loss of Cl from SiHClX2, in the gas", "what_changes": "the ligand X", "about": "These values are gathered from the members' own records, and the series may have further members that aren't given here. A pair of members is compared in the methods that have both. The methods disagree on it if two put it in opposite orders, each by more than any stated margin, and it's otherwise too close to tell if one is within that margin. Signs are counted likewise. A percentage is null where the mean size is within the margin. Agreement between methods doesn't show that they're right.", "quantities": [{"quantity": "the threshold at 0 K of dissociative attachment, with the electron on what is lost, in eV", "methods_and_checks": ["A threshold is the least energy that an electron has to bring for the parts at rest, with no barrier or resonance calculated, and a negative one means that the step gives out energy. Single points in PySCF, in a triple-zeta basis with diffuse functions (quadruple zeta for CCSD(T)), on ωB97X-D3(BJ) structures, with a shared spin–orbit shift and, unless the value is vertical, zero-point energy. A member may never have been made. Each ion has the lowest form that any start reached. Other isomers weren't searched for, and may lie lower. Thresholds of attachment aren't checked against measurements."], "members": [{"member": "e⁻ + SiHMe2Cl → SiHMe2 + Cl⁻ (X = Me)", "ωB97M-V": 1.44, "PBE0-D3(BJ)": 1.32, "r²SCAN-D4": 1.26, "B2GP-PLYP-D3(BJ)": 1.37, "CCSD(T)": 1.4}, {"member": "e⁻ + SiHF2Cl → SiHF2 + Cl⁻ (X = F)", "ωB97M-V": 1.48, "PBE0-D3(BJ)": 1.37, "r²SCAN-D4": 1.34, "B2GP-PLYP-D3(BJ)": 1.42, "CCSD(T)": 1.5}, {"member": "e⁻ + SiHClBr2 → SiHBr2 + Cl⁻ (X = Br)", "ωB97M-V": 1.09, "PBE0-D3(BJ)": 0.98, "r²SCAN-D4": 0.92, "B2GP-PLYP-D3(BJ)": 1.03, "CCSD(T)": 1.09}, {"member": "e⁻ + SiHClI2 → SiHI2 + Cl⁻ (X = I)", "ωB97M-V": 0.94, "PBE0-D3(BJ)": 0.84, "r²SCAN-D4": 0.76, "B2GP-PLYP-D3(BJ)": 0.88, "CCSD(T)": 0.92}], "agreement": {"margin": 0.05, "all methods": {"on_each_member's_sign": {"agree": 4, "disagree": 0}, "on_each_pair's_order": {"agree": 5, "disagree": 0, "too_close_to_tell": 1}}, "PBE0-D3(BJ) against ωB97M-V": {"on_each_member's_sign": {"agree": 4, "disagree": 0}, "on_each_pair's_order": {"agree": 5, "disagree": 0, "too_close_to_tell": 1}, "mean_difference": -0.11, "mean_absolute_difference_as_percent_of_the_mean_size": 8.9, "mean_absolute_difference_in_changes_between_members_as_percent_of_their_mean_size": 3.0}, "r²SCAN-D4 against ωB97M-V": {"on_each_member's_sign": {"agree": 4, "disagree": 0}, "on_each_pair's_order": {"agree": 5, "disagree": 0, "too_close_to_tell": 1}, "mean_difference": -0.167, "mean_absolute_difference_as_percent_of_the_mean_size": 13.5, "mean_absolute_difference_in_changes_between_members_as_percent_of_their_mean_size": 6.6}, "B2GP-PLYP-D3(BJ) against ωB97M-V": {"on_each_member's_sign": {"agree": 4, "disagree": 0}, "on_each_pair's_order": {"agree": 5, "disagree": 0, "too_close_to_tell": 1}, "mean_difference": -0.0625, "mean_absolute_difference_as_percent_of_the_mean_size": 5.1, "mean_absolute_difference_in_changes_between_members_as_percent_of_their_mean_size": 1.5}, "CCSD(T) against ωB97M-V": {"on_each_member's_sign": {"agree": 4, "disagree": 0}, "on_each_pair's_order": {"agree": 5, "disagree": 0, "too_close_to_tell": 1}, "mean_difference": -0.01, "mean_absolute_difference_as_percent_of_the_mean_size": 1.6, "mean_absolute_difference_in_changes_between_members_as_percent_of_their_mean_size": 10.2}}}, {"quantity": "the threshold at 0 K of dissociative ionisation, in eV", "methods_and_checks": ["A threshold is the least energy that an electron has to bring for the parts at rest, with no barrier or resonance calculated, and a negative one means that the step gives out energy. Single points in PySCF, in a triple-zeta basis with diffuse functions (quadruple zeta for CCSD(T)), on ωB97X-D3(BJ) structures, with a shared spin–orbit shift and, unless the value is vertical, zero-point energy. A member may never have been made. Each ion has the lowest form that any start reached. Other isomers weren't searched for, and may lie lower. The check that follows covers only the members that are marked as within it. On 16 measured thresholds of dissociative ionisation (of halomethanes, three hydrides and three carbonyls), ωB97M-V is off by a mean of 0.25 eV (2.1%), which passes the limit of 3% that was set beforehand, as do its trends."], "members": [{"member": "e⁻ + SiHMe2Cl → SiHMe2⁺ + Cl + 2 e⁻ (X = Me)", "ωB97M-V": 11.59, "PBE0-D3(BJ)": 11.61, "r²SCAN-D4": 11.67, "B2GP-PLYP-D3(BJ)": 11.54, "CCSD(T)": 11.67}, {"member": "e⁻ + SiHF2Cl → SiHF2⁺ + Cl + 2 e⁻ (X = F)", "ωB97M-V": 13.33, "PBE0-D3(BJ)": 13.4, "r²SCAN-D4": 13.45, "B2GP-PLYP-D3(BJ)": 13.28, "CCSD(T)": 13.37}, {"member": "e⁻ + SiHClBr2 → SiHBr2⁺ + Cl + 2 e⁻ (X = Br)", "ωB97M-V": 12.23, "PBE0-D3(BJ)": 12.22, "r²SCAN-D4": 12.24, "B2GP-PLYP-D3(BJ)": 12.13, "CCSD(T)": 12.22}, {"member": "e⁻ + SiHClI2 → SiHI2⁺ + Cl + 2 e⁻ (X = I)", "ωB97M-V": 11.87, "PBE0-D3(BJ)": 11.81, "r²SCAN-D4": 11.81, "B2GP-PLYP-D3(BJ)": 11.71, "CCSD(T)": 11.78}], "agreement": {"margin": 0.05, "all methods": {"on_each_member's_sign": {"agree": 4, "disagree": 0}, "on_each_pair's_order": {"agree": 6, "disagree": 0}}, "PBE0-D3(BJ) against ωB97M-V": {"on_each_member's_sign": {"agree": 4, "disagree": 0}, "on_each_pair's_order": {"agree": 6, "disagree": 0}, "mean_difference": 0.005, "mean_absolute_difference_as_percent_of_the_mean_size": 0.3, "mean_absolute_difference_in_changes_between_members_as_percent_of_their_mean_size": 7.5}, "r²SCAN-D4 against ωB97M-V": {"on_each_member's_sign": {"agree": 4, "disagree": 0}, "on_each_pair's_order": {"agree": 6, "disagree": 0}, "mean_difference": 0.0375, "mean_absolute_difference_as_percent_of_the_mean_size": 0.6, "mean_absolute_difference_in_changes_between_members_as_percent_of_their_mean_size": 10.9}, "B2GP-PLYP-D3(BJ) against ωB97M-V": {"on_each_member's_sign": {"agree": 4, "disagree": 0}, "on_each_pair's_order": {"agree": 6, "disagree": 0}, "mean_difference": -0.09, "mean_absolute_difference_as_percent_of_the_mean_size": 0.7, "mean_absolute_difference_in_changes_between_members_as_percent_of_their_mean_size": 6.8}, "CCSD(T) against ωB97M-V": {"on_each_member's_sign": {"agree": 4, "disagree": 0}, "on_each_pair's_order": {"agree": 6, "disagree": 0}, "mean_difference": 0.005, "mean_absolute_difference_as_percent_of_the_mean_size": 0.4, "mean_absolute_difference_in_changes_between_members_as_percent_of_their_mean_size": 10.0}}}, {"quantity": "the threshold at 0 K of dissociative attachment, with the electron on what remains, in eV", "methods_and_checks": ["A threshold is the least energy that an electron has to bring for the parts at rest, with no barrier or resonance calculated, and a negative one means that the step gives out energy. Single points in PySCF, in a triple-zeta basis with diffuse functions (quadruple zeta for CCSD(T)), on ωB97X-D3(BJ) structures, with a shared spin–orbit shift and, unless the value is vertical, zero-point energy. A member may never have been made. Each ion has the lowest form that any start reached. Other isomers weren't searched for, and may lie lower. Thresholds of attachment aren't checked against measurements."], "members": [{"member": "e⁻ + SiHMe2Cl → SiHMe2⁻ + Cl (X = Me)", "ωB97M-V": 4.03, "PBE0-D3(BJ)": 4.03, "r²SCAN-D4": 4.06, "B2GP-PLYP-D3(BJ)": 4.05, "CCSD(T)": 3.95}, {"member": "e⁻ + SiHF2Cl → SiHF2⁻ + Cl (X = F)", "ωB97M-V": 3.25, "PBE0-D3(BJ)": 3.28, "r²SCAN-D4": 3.39, "B2GP-PLYP-D3(BJ)": 3.32, "CCSD(T)": 3.31}, {"member": "e⁻ + SiHClBr2 → SiHBr2⁻ + Cl (X = Br)", "ωB97M-V": 2.03, "PBE0-D3(BJ)": 2.06, "r²SCAN-D4": 2.14, "B2GP-PLYP-D3(BJ)": 2.07, "CCSD(T)": 2.03}, {"member": "e⁻ + SiHClI2 → SiHI2⁻ + Cl (X = I)", "ωB97M-V": 1.65, "PBE0-D3(BJ)": 1.69, "r²SCAN-D4": 1.75, "B2GP-PLYP-D3(BJ)": 1.7, "CCSD(T)": 1.64}], "agreement": {"margin": 0.05, "all methods": {"on_each_member's_sign": {"agree": 4, "disagree": 0}, "on_each_pair's_order": {"agree": 6, "disagree": 0}}, "PBE0-D3(BJ) against ωB97M-V": {"on_each_member's_sign": {"agree": 4, "disagree": 0}, "on_each_pair's_order": {"agree": 6, "disagree": 0}, "mean_difference": 0.025, "mean_absolute_difference_as_percent_of_the_mean_size": 0.9, "mean_absolute_difference_in_changes_between_members_as_percent_of_their_mean_size": 1.4}, "r²SCAN-D4 against ωB97M-V": {"on_each_member's_sign": {"agree": 4, "disagree": 0}, "on_each_pair's_order": {"agree": 6, "disagree": 0}, "mean_difference": 0.095, "mean_absolute_difference_as_percent_of_the_mean_size": 3.5, "mean_absolute_difference_in_changes_between_members_as_percent_of_their_mean_size": 4.1}, "B2GP-PLYP-D3(BJ) against ωB97M-V": {"on_each_member's_sign": {"agree": 4, "disagree": 0}, "on_each_pair's_order": {"agree": 6, "disagree": 0}, "mean_difference": 0.045, "mean_absolute_difference_as_percent_of_the_mean_size": 1.6, "mean_absolute_difference_in_changes_between_members_as_percent_of_their_mean_size": 1.9}, "CCSD(T) against ωB97M-V": {"on_each_member's_sign": {"agree": 4, "disagree": 0}, "on_each_pair's_order": {"agree": 6, "disagree": 0}, "mean_difference": -0.0075, "mean_absolute_difference_as_percent_of_the_mean_size": 1.4, "mean_absolute_difference_in_changes_between_members_as_percent_of_their_mean_size": 5.1}}}]}